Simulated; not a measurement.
{"formula": "CsCo2PuCl8", "space_group": "R32", "property": "electric field gradients and quadrupole couplings", "method": {"name": "r²SCAN+U (U = 2.3 eV on Co and 1 eV on Pu)", "program": "dft", "known_error": "In our tests on 74 crystals, none a known magnet or with a U, 83 quadrupole couplings lay typically 10% from the measured ones, but small ones can be far off, and in four salts with nearly degenerate d orbitals Fe's Mössbauer splittings were mostly 1.6 to 3 times too large."}, "notes": ["The gradients are for atoms at rest. Vzz is the tensor's principal value of largest size. A coupling is the size of eQVzz/h, for the isotope's tabulated quadrupole moment Q (Stone, IAEA, INDC(NDS)-0833, 2021). A site's number counts its element's sites in the structure's order.", "Spin–orbit coupling is left out, which can move the gradients at and beside Pu. In our tests it moved some heavy elements' by next to nothing, and Bi's in Bi₂Se₃ by over half.", "The gradients are those of the magnetic state, whose order, uneven filling of the orbitals or slight distortion can give a site a gradient or an asymmetry that the structure's symmetry forbids. Where it makes a site's atoms differ, the largest is given. An NQR line leaves out the hyperfine field of that order, which would split it.", "The remaining notes are on the crystal's structure and ground state.", "In our tests on five chlorides and bromides, the gap in r²SCAN with a U was up to 1.5 eV too narrow.", "With spin–orbit coupling a gap in r²SCAN+U is usually too narrow, so it needn't be nearer the real one than the gap without.", "r²SCAN+U can choose the wrong magnetic order, or give one to a crystal that really has none."], "caution": "The crystal's structure or ground state is in some doubt; see the notes after the results.", "structure": {"cell": {"a": 6.42, "c": 30}, "sites": [["Cs", "3a", 0, 0, 0], ["Co", "6c", 0, 0, 0.2523], ["Pu", "3b", 0, 0, 0.5], ["Cl", "6c", 0, 0, 0.3257], ["Cl", "18f", 0.0051, 0.3365, 0.1076]], "relaxed_in": "r²SCAN+U (U = 2.3 eV on Co and 1 eV on Pu)", "starting_structure": "a calculated one from the Alexandria database"}, "values": {"sites": {"Cs": {"Vzz_1e21_V_per_m2": 5.57, "asymmetry": 0.0, "isotope": "133Cs", "quadrupole_coupling_size_MHz": 0.462, "highest_NQR_line_MHz": 0.099}, "Co": {"Vzz_1e21_V_per_m2": 0.82, "asymmetry": 0.0, "isotope": "59Co", "quadrupole_coupling_size_MHz": 8.29, "highest_NQR_line_MHz": 1.78}, "Pu": {"Vzz_1e21_V_per_m2": null}, "Cl1": {"Vzz_1e21_V_per_m2": 10.6, "asymmetry": 0.0, "Vzz_axis": "along c (towards a neighbouring Co)", "isotope": "35Cl", "quadrupole_coupling_size_MHz": 21.0, "highest_NQR_line_MHz": 10.5}, "Cl2": {"Vzz_1e21_V_per_m2": 9.01, "asymmetry": 0.63, "Vzz_axis": "at 16° to its shortest bond (to Co)", "isotope": "35Cl", "quadrupole_coupling_size_MHz": 17.8, "highest_NQR_line_MHz": 9.47}}}, "ground_state": {"method": "r²SCAN+U", "program": "dft", "energy_above_hull_meV_per_atom": 74, "magnetic_order": "ferrimagnetic", "kind_of_order_is_decided_in_this_method": false}, "notes_on_the_results": {"notes": ["In 10²¹ V/m², Vzz comes out as −1.44 (asymmetry 0.00) at Pu. That isn't given as a value, since the f shell may be partly filled, and this calculation can't be relied on for which of its orbitals are filled.", "By Löwdin's projections, Cl1's p orbital along the axis of Vzz holds 1.76 electrons, and the two across it 1.90 each on average; Cl2's p orbital along the axis of Vzz holds 1.75 electrons, and the two across it 1.87 each on average. These counts move charge from anions to cations, so they compare only between sites with like neighbours, and to about 0.03 electron. In our tests an imbalance of under 0.2 electron followed the gradient poorly.", "The remaining notes are on the crystal's structure and ground state.", "The ground state's moments on plutonium are the spins alone, without the orbital moments that spin–orbit coupling brings. The real moments on plutonium, and their order, may be quite different, or they may vanish.", "The magnetic order is undecided, since the lowest states are too close to rank with confidence.", "The electrons with a U may settle in several states, and this is the lowest that a search found in this cell."]}, "run_times": {"this_property": ["r²SCAN+U single point with electric field gradients (12 atoms, 196 k-points, spin-polarised): 65 s on 16 vCPUs (Intel Xeon).", "r²SCAN+U single point (12 atoms, 196 k-points, spin-polarised): 54 s on 16 vCPUs (Intel Xeon).", "Together these used 32 vCPU-minutes."]}}